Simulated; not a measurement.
{"formula": "C7H5N5O3", "space_group": "Pnma", "property": "spin–orbit splittings at the band edges", "method": {"name": "r²SCAN with spin–orbit coupling", "program": "dft", "known_error": "In our tests on 11 semiconductors with no atom heavier than tellurium, r²SCAN's split-off energies were typically 5% under the measured ones (in Carrier and Wei, arXiv:cond-mat/0403409), while its gaps are usually too narrow, and its spin splittings have had only one test against measurement (Sakano et al., arXiv:1205.3005)."}, "notes": ["The bands, and so the gap, were made self-consistent with spin–orbit coupling, with no atom moved.", "The crystal has an inversion, which with time reversal keeps every level twofold, so no band's spins are split."], "caution": "The crystal's structure or ground state is in some doubt; see the notes after the results.", "values": {"r²SCAN_gap_without_the_coupling_eV": 1.8, "r²SCAN_gap_with_the_coupling_eV": 1.8, "valence_top_at": "Γ", "conduction_bottom_at": "Γ", "valence_spin_splitting_meV": 0, "valence_spin_splitting_coefficient_α_eV_Å": 0, "conduction_spin_splitting_meV": 0, "conduction_spin_splitting_coefficient_α_eV_Å": 0}, "structure": {"cell": {"a": 11.778, "b": 5.932, "c": 11.65}, "sites": [["C", "4c", 0.0067, 0.25, 0.169], ["C", "4c", 0.1132, 0.25, 0.3138], ["C", "4c", 0.1837, 0.25, 0.773], ["C", "4c", 0.1928, 0.25, 0.8931], ["C", "4c", 0.2936, 0.25, 0.7346], ["C", "4c", 0.307, 0.25, 0.919], ["C", "4c", 0.3587, 0.25, 0.0295], ["H", "4c", 0.1081, 0.25, 0.721], ["H", "4c", 0.1252, 0.25, 0.9551], ["H", "4c", 0.183, 0.25, 0.3739], ["H", "4c", 0.2996, 0.25, 0.1015], ["H", "4c", 0.4781, 0.25, 0.4191], ["O", "4c", 0.2669, 0.25, 0.5435], ["O", "4c", 0.3702, 0.25, 0.821], ["O", "4c", 0.4405, 0.25, 0.6097], ["N", "4c", 0.0032, 0.25, 0.3475], ["N", "4c", 0.1183, 0.25, 0.2007], ["N", "4c", 0.3366, 0.25, 0.6228], ["N", "4c", 0.4336, 0.25, 0.2455], ["N", "4c", 0.4674, 0.25, 0.0416]], "relaxed_in": "r²SCAN+rVV10", "starting_structure": "a measured one from the Crystallography Open Database"}, "ground_state": {"method": "r²SCAN+rVV10", "program": "dft", "energy_above_hull_meV_per_atom": 504, "magnetic_order": "none"}, "notes_on_the_results": {"notes": ["Without the coupling, neither edge is a threefold level that lies clear of the other bands, so no split-off energy is given.", "The remaining notes are on the crystal's structure and ground state.", "Its volume ends 7% smaller than in the measured structure from which it began. The calculation leaves out thermal and zero-point expansion.", "In our tests on crystals of molecules, so narrow a gap in r²SCAN+rVV10 was typically 25 to 40% narrower than HSE06's, which may itself be too narrow."]}, "run_times": {"this_property": ["r²SCAN single point, 2 runs (80 atoms): 5 s (12 k-points) and 9 s (60 k-points) on 16 vCPUs (AMD EPYC).", "r²SCAN single point with band energies, 2 runs (80 atoms, 12 k-points): 18 s (bands at 4 k-points) and 25 s (bands at 50 k-points) on 16 vCPUs (Intel Xeon).", "r²SCAN+SOC single point with band energies (80 atoms, 12 k-points, with a search for the band edges over many further k-points): 69 s on 16 vCPUs (Intel Xeon).", "Together these used 34 vCPU-minutes."]}}